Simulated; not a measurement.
{"formula": "CsCdAuS2", "space_group": "Cmme", "property": "relaxed structure and ground state", "method": {"name": "optB86b-vdW", "program": "VASP 6.6.1", "in_general": "The crystal is relaxed with density functional theory in VASP, a plane-wave PAW code, using optB86b-vdW, a nonlocal van der Waals functional, with spin. DFT starts from a learned potential's guess (PET-MAD or PET-OMat) where that lies near the starting structure, and from the starting structure too where the guess goes far. A few collinear magnetic orders are tried wherever a moment survives, and the relaxation keeps the starting symmetry unless such an order lowers it. All this is at 0 K, for perfectly ordered crystals, without zero-point energy, spin–orbit coupling or a Hubbard U. VASP gives the energies, forces and stresses, and our own optimiser moves the atoms and the cell, with the stress corrected for the finite cutoff."}, "structure": {"cell": {"a": 6.558, "b": 13.864, "c": 6.108}, "sites": [["Cs", "4g", 0, 0.25, 0.27], ["Cd", "4a", 0.25, 0, 0], ["Au", "4d", 0, 0, 0.5], ["S", "8m", 0, 0.1111, 0.7872]], "relaxed_in": "optB86b-vdW", "starting_structure": "a measured one from the Crystallography Open Database", "before_relaxation": {"space_group": "Cmme", "cell": {"a": 6.583, "b": 14.055, "c": 6.037}, "sites": [["Cs", "4g", 0, 0.25, 0.2719], ["Cd", "4a", 0.25, 0, 0], ["Au", "4d", 0, 0, 0.5], ["S", "8m", 0, 0.1087, 0.7881]]}}, "values": {"volume_Å3_per_atom": 27.77, "density_g_per_cm3": 6.06, "formation_energy_eV_per_atom": -0.782, "band_gap_eV": 2.12, "least_direct_gap_eV": 2.35, "magnetic_order": "none"}, "measured": ["Measured at an unlisted temperature: a = 6.583 Å, b = 14.055 Å and c = 6.037 Å (Chemistry - A European Journal, 1998; COD 1510375). The relaxed volume is 0.6% smaller. In the measured cell, the relaxed fractional coordinates put every atom within 0.04 Å of its measured place."], "notes_on_the_results": {"notes": ["Relaxed CsCdAuS₂: space group Cmme, 10 atoms in the primitive cell, 27.77 Å³ per atom, 6.06 g/cm³", "Neighbours: Cs has 8 S (2 at 3.52, 2 at 3.70 and 4 at 3.82 Å) and 2 Au at 3.74 Å [CsS₈ cube]. Cd has 4 S at 2.60 Å [CdS₄ tetrahedron, angles 102 to 120°]. Au has 2 S at 2.33 Å (180° apart). S has 1 Au at 2.33 Å, 2 Cd at 2.60 Å and 4 Cs (1 at 3.52, 1 at 3.70 and 2 at 3.82 Å). The shortest Cd–Cd distance is 3.28 Å, Au–Au 3.28 Å and Cd–Au 3.47 Å.", "Formation energy: −0.782 eV per atom, from bcc Cs (space group Im-3m), hcp Cd (space group P6_3/mmc), fcc Au (space group Fm-3m) and orthorhombic S₈ (space group Fddd).", "Magnetism: no moments survive from a start with parallel spins.", "Band gap (optB86b-vdW): 2.12 eV, indirect, from the zone-boundary point k = (0, 0, 0.5) to a point near k = (0, 0, 0.07). The least direct gap is 2.35 eV, at a point near k = (0, 0, 0.13). Here k is in the reciprocal axes of the conventional cell."]}, "run_times": {"this_calculation": ["VASP, optB86b-vdW single point, 2 runs (10 atoms): 65 s (96 k-points) and 76 s (16 k-points, spin-polarised, light settings) on 16 vCPUs.", "The learned potential PET-OMat, finite-difference Hessian to precondition DFT's relaxation (10 atoms): 7 s on 4 vCPUs (Intel Xeon).", "VASP, optB86b-vdW relaxation (10 atoms, 16 k-points, 4 steps): 2.7 min on 16 vCPUs (Intel Xeon).", "VASP, optB86b-vdW single point with band energies (10 atoms, 36 k-points, bands at 113 k-points): 3.4 min on 16 vCPUs (AMD EPYC).", "Together these used 2.3 vCPU-hours."]}}